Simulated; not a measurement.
{"formula": "Rb2K3IrO6", "space_group": "C2/m", "property": "altermagnetism and spin splitting", "method": {"name": "r²SCAN", "program": "dft", "known_error": "Its classing of a given order agreed with a second analysis for all 137 antiferromagnets in our tests, so it is as sure as the calculated order and structure."}, "notes": ["These values belong to the calculated collinear order, which may well not be the real one, and another order would have others.", "The values leave out spin–orbit coupling.", "The remaining notes are on the crystal's structure and ground state.", "The magnetic orders were compared without spin–orbit coupling, which is strong on Ir, and can change which is lowest.", "r²SCAN can choose the wrong magnetic order, or give one to a crystal that really has none."], "caution": "The crystal's structure or ground state is in some doubt; see the notes after the results.", "structure": {"cell": {"a": 6.577, "b": 11.34, "c": 6.16, "beta": 111.33}, "sites": [["Rb", "4g", 0, 0.167, 0], ["K", "2c", 0, 0, 0.5], ["K", "4h", 0, 0.3394, 0.5], ["Ir", "2b", 0, 0.5, 0], ["O", "4i", 0.3254, 0, 0.1875], ["O", "8j", 0.1849, 0.3797, 0.1986]], "relaxed_in": "r²SCAN", "starting_structure": "a calculated one from the Alexandria database"}, "values": {"is_altermagnet": false, "largest_spin_moment_within_a_sphere_μB": 0.73}, "ground_state": {"method": "r²SCAN", "program": "dft", "energy_above_hull_meV_per_atom": 13, "magnetic_order": "antiferromagnetic"}, "notes_on_the_results": {"notes": ["In the calculated order, spins are parallel out to 6.16 Å, and opposed in half of the Ir–Ir pairs at 6.55 Å and in all at 6.58 Å. The real crystal's pattern can be another.", "It isn't an altermagnet, since a translation takes one spin's atoms to the other's, which makes the two spins' bands the same at every k-point. None of the orders that were searched is one.", "The remaining notes are on the crystal's structure and ground state.", "In its magnetic order, a distortion strains the crystal by up to 0.3% and shifts atoms by up to 0.05 Å, which is averaged out in the structure that is given.", "Without a U, the gap in r²SCAN of a compound with moments on an open d shell can be several times too narrow."]}}